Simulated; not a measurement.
{"formula": "Au4In2Si", "space_group": "P2_1/m", "property": "Bader charges", "method": {"name": "r²SCAN, with Bader's analysis of the density", "program": "our DFT code", "known_error": "In our tests on over 100 crystals, our DFT code's and VASP's mean charges of an element differed by 0.01 e in the median, and by about 0.3 e at most, in perchlorates, where our DFT code's match a calculation with all the electrons."}, "notes": ["Sites are numbered by element in the order of the structure's list, and are given only where an element's atoms differ by 0.05 e or more.", "A Bader charge is not an oxidation state: in a salt it's usually smaller, and in an alloy it also counts how the atoms share the space.", "Our own script averages the atoms' charges, and gives any maximum of the density on a bond between two like atoms of a non-metal or metalloid to those atoms.", "Electrons between the atoms, as in an electride, count as an atom's unless the density has a maximum there.", "The values leave out spin–orbit coupling."], "structure": {"cell": {"a": 5.53, "b": 6.636, "c": 8.221, "beta": 105.85}, "sites": [["Au", "2e", 0.1805, 0.25, 0.1463], ["Au", "2e", 0.7886, 0.25, 0.5753], ["Au", "4f", 0.2031, 0.0407, 0.8331], ["In", "2e", 0.2566, 0.25, 0.5023], ["In", "2e", 0.6882, 0.25, 0.8886], ["Si", "2e", 0.626, 0.25, 0.2699]], "relaxed_in": "r²SCAN", "starting_structure": "a calculated one from the Alexandria database"}, "values": {"mean_charges_e": {"Au": -0.69, "In": 0.77, "Si": 1.21}, "charges_of_unlike_sites_e": {"Au1": -0.64, "Au2": -0.81, "Au3": -0.65}, "mean_basin_volumes_Å3": {"Au": 23.5, "In": 19.4, "Si": 12.3}}, "ground_state": {"method": "r²SCAN", "program": "our DFT code", "energy_above_hull_meV_per_atom": 78, "magnetic_order": "none"}, "run_times": {"this_property": ["Our DFT code, r²SCAN single point with Bader charges (14 atoms, 320 k-points): 15 s on 16 vCPUs (AMD EPYC)."]}}